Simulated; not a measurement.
{"formula": "Rb3AlSb2", "space_group": "Ibam", "property": "Mössbauer parameters", "of": {"nucleus": "121Sb"}, "method": {"name": "r²SCAN+rVV10", "program": "dft", "known_error": "In our tests its isomer shifts missed 16 measured ones by 0.5 mm/s on average, and its quadrupole couplings missed 83 measured ones of various elements, three of them Sb's, by 10% in the median."}, "notes": ["The parameters are for atoms at rest. Velocities are for the γ ray of 37.13 keV. The coupling is eQVzz, for the ground level's tabulated quadrupole moment Q of −543 mb (Stone, IAEA, INDC(NDS)-0833, 2021).", "The isomer shift is against InSb, from the density at the nucleus by a straight line that is fitted to the measured shifts of 16 sites. In our tests that line put InSb itself at +0.47 mm/s, and not at zero. How well it ranks similar crystals hasn't been tested.", "Spin–orbit coupling is left out, which can move the gradients at and beside Sb. In our tests it moved some heavy elements' by next to nothing, and Bi's in Bi₂Se₃ by over half.", "The remaining notes are on the crystal's structure and ground state.", "Without spin–orbit coupling, a narrow gap in r²SCAN+rVV10 of a compound of Sb, Te, Hg or Tl can be too wide as well as too narrow."], "values": {"sites": {"Sb": {"isomer_shift_mm_per_s": 0.88, "quadrupole_coupling_mm_per_s": 7.83, "Vzz_1e21_V_per_m2": -17.9, "asymmetry": 0.27, "Vzz_axis": "at 89° to its shortest bond (to Al)"}}}, "structure": {"cell": {"a": 8.681, "b": 15.373, "c": 7.246}, "sites": [["Rb", "4a", 0, 0, 0.25], ["Rb", "8j", 0.2058, 0.3248, 0], ["Al", "4b", 0.5, 0, 0.25], ["Sb", "8j", 0.1771, 0.5909, 0]], "relaxed_in": "r²SCAN+rVV10", "starting_structure": "a calculated one, made by putting other elements into a structure from the Materials Project or the Crystallography Open Database and relaxing it with the learned potential PET-OMat"}, "ground_state": {"method": "r²SCAN+rVV10", "program": "dft", "energy_above_hull_meV_per_atom": 3, "magnetic_order": "none"}, "notes_on_the_results": {"notes": ["By Löwdin's projections, Sb's valence shell holds 1.62 s and 4.30 p electrons, of which the p orbital along the axis of Vzz holds 1.65 electrons, and the two across it 1.32 each on average. These counts move charge from anions to cations, so they compare only between sites with like neighbours, and to about 0.03 electron. In our tests such counts followed large changes of a gradient, but not always those of about 10%. In a few test crystals an s electron was worth about −19 mm/s of shift, and a p electron +1."]}, "run_times": {"this_property": ["r²SCAN+rVV10 single point with electric field gradients (12 atoms, 75 k-points): 22 s on 4 vCPUs (AMD EPYC).", "r²SCAN+rVV10 single point (12 atoms, 75 k-points): 31 s on 4 vCPUs (AMD EPYC).", "Together these used 3.5 vCPU-minutes."]}}